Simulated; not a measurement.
{"formula": "Ta2Nb5Co6", "space_group": "R-3m", "property": "magnetocrystalline anisotropy and orbital moments", "method": {"name": "r²SCAN with spin–orbit coupling, in the projected form, by second variation, summed by tetrahedra, without the spins' canting", "program": "dft", "known_error": "On 20 ferromagnetic metals in our tests, given their measured structures and orders, it had the measured easy direction for 16 and the anisotropy constant within a factor of two for 10, but another order can reverse its sign. r²SCAN has no unique form for spins that can tilt. On 60 random magnets with small cells, in the DFT code but with smearing, older PAW data and coarser k-meshes, the spin–orbit part in its multicollinear form, which we trust less, differed from the projected form's by a median of 21%, and had the other sign for 6."}, "notes": ["With so heavy an element, second variation can be a third off a self-consistent result.", "The anisotropy is for 0 K, and includes the dipolar energy. We haven't tested the orbital moments against measurements.", "An element's sites are numbered as they come in the structure.", "The remaining notes are on the crystal's structure and ground state.", "r²SCAN puts the magnetic metals Cr, Fe and Co too low in energy beside many of their compounds, so one that has been made can seem unstable, most of all where that element is among its competing phases.", "r²SCAN can give a metal moments that are too large, or that the real one lacks, and can choose the wrong order."], "caution": "The crystal's structure or ground state is in some doubt; see the notes after the results.", "structure": {"cell": {"a": 4.966, "c": 26.127}, "sites": [["Ta", "6c", 0, 0, 0.1655], ["Nb", "3a", 0, 0, 0], ["Nb", "6c", 0, 0, 0.3462], ["Nb", "6c", 0, 0, 0.4508], ["Co", "18h", 0.1627, 0.8373, 0.7457]], "relaxed_in": "r²SCAN", "starting_structure": "a calculated one from the Open Quantum Materials Database"}, "values": {"anisotropy_constant_MJ_per_m3": 1.15, "anisotropy_energy_meV_per_magnetic_atom": 0.22, "easy_axis": "b", "hard_axis": "[0.78 0.39 1]", "direction_is_clear_of_the_k_point_error": true, "orbital_moments_μB": {"spins along b": {"Nb3": -0.005, "Co": 0.071}, "spins along [1 0.50 −0.02]": {"Nb3": 0.004, "Co": 0.063}}}, "ground_state": {"method": "r²SCAN", "program": "dft", "energy_above_hull_meV_per_atom": 39, "magnetic_order": "antiferromagnetic", "kind_of_order_is_decided_in_this_method": false}, "notes_on_the_results": {"notes": ["In the calculated order, spins are opposed in 2/3 of the Co–Co pairs at 2.42 Å and in 2/3 at 2.54 Å. The real crystal's pattern can be another.", "Spin–orbit coupling is added to the collinear state by second variation. In r²SCAN the spin moments within atomic spheres are Nb2 ±0.04; Nb3 ±0.05; Co ±1.14 and ±0.98 μB.", "The easiest direction is b. Spins along [1 0.50 −0.02] cost 0.223 meV per magnetic atom more, and along [0.78 0.39 1], the hardest, 0.283. The barrier between the first two is K = 1.15 MJ/m³, to within about 0.11 from the k-points and how they are summed. The order has less symmetry than the crystal, and these directions are for one of its domains.", "In meV per magnetic atom, the energy along [1 0.50 −0.02] less that along b is made of +0.168 from spin–orbit coupling in second variation with smearing, +0.042 from removing the smearing and +0.013 from the dipolar fields between the atoms (without a sample's shape). Half the change in each element's spin–orbit energy is Ta +0.072, Nb +0.017, Co +0.085. That splits what two elements cause together equally between them, and would add up to the first part if second order were exact.", "Orbital moments are means over a site's atoms, projected on orthogonalised (Löwdin) atomic orbitals, in second variation, and positive where parallel to the atom's spin.", "The dipolar part is summed over the spin density of the run without spin–orbit coupling. It leaves out each atom's field on itself, taking an atom to be all the points that lie nearest to it. With touching spheres as the atoms, it would be +0.012 meV per magnetic atom, in place of +0.013.", "In its projected form, r²SCAN sees the spin density only along the direction that is being tested, so a tilt of the spins away from that direction has no exchange field. Symmetry lets the spins cant when they lie along some of these directions. The projected form leaves out the energy of that canting, which can exceed the whole anisotropy, and reverse its sign.", "The finest k-mesh has 6,480 points. The directions' energies are summed on it by tetrahedra, which have no smearing but converge more slowly with the k-mesh. The density, the spin and orbital moments and the elements' shares have a Gaussian smearing of 0.1 eV. The PAW data and the cutoff, of 561 eV, are the defaults of the DFT code.", "The remaining notes are on the crystal's structure and ground state.", "The magnetic order is undecided, since the lowest states are too close to rank with confidence.", "In its magnetic order, a distortion strains the crystal by up to 1.5% and shifts atoms by up to 0.01 Å, which is averaged out in the structure that is given."]}, "run_times": {"this_property": ["r²SCAN single point (13 atoms, 240 k-points, spin-polarised): 78 s on 16 vCPUs (Intel Xeon).", "NumPy and SciPy, dipolar sum over the spin density: 4 s on 16 vCPUs (Intel Xeon).", "r²SCAN single point with force-theorem magnetic anisotropy, continued from the converged state, 2 runs (13 atoms, 240 k-points, spin-polarised): 9.1 min (1,920-point k-mesh for the non-self-consistent bands) and 20 min (6,480-point k-mesh for the non-self-consistent bands) on 16 vCPUs (Intel Xeon).", "Together these used 8.3 vCPU-hours."]}}